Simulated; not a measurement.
{"formula": "Ge3N4", "space_group": "P6_3/m", "property": "relaxed structure and ground state", "method": {"name": "PBE", "program": "VASP 6.6.1", "in_general": "The crystal is relaxed with density functional theory in VASP, a plane-wave PAW code, using PBE, a GGA functional, with spin. DFT starts from a learned potential's guess (PET-MAD or PET-OMat) where that lies near the starting structure, and from the starting structure too where the guess goes far. A few collinear magnetic orders are tried wherever a moment survives, and the relaxation keeps the starting symmetry unless such an order lowers it. All this is at 0 K, for perfectly ordered crystals, without zero-point energy, spin–orbit coupling, a Hubbard U or long-range dispersion forces. VASP gives the energies, forces and stresses, and our own optimiser moves the atoms and the cell, with the stress corrected for the finite cutoff."}, "values": {"volume_Å3_per_atom": 12.71, "density_g_per_cm3": 5.11, "formation_energy_eV_per_atom": -0.002, "band_gap_eV": 1.84, "least_direct_gap_eV": 1.84, "magnetic_order": "none"}, "structure": {"cell": {"a": 8.125, "c": 3.113}, "sites": [["Ge", "6h", 0.1709, 0.4062, 0.25], ["N", "2c", "1/3", "2/3", 0.25], ["N", "6h", 0.3304, 0.3029, 0.25]], "relaxed_in": "PBE", "starting_structure": "a calculated one from the Materials Project", "before_relaxation": {"space_group": "P6_3/m", "cell": {"a": 8.051, "c": 3.084}, "sites": [["Ge", "6h", 0.1709, 0.4063, 0.25], ["N", "2c", "1/3", "2/3", 0.25], ["N", "6h", 0.3304, 0.3031, 0.25]]}}, "notes_on_the_results": {"notes": ["Relaxed Ge₃N₄: space group P6_3/m, 14 atoms in the primitive cell, 12.71 Å³ per atom, 5.11 g/cm³", "Neighbours: Ge has 4 N (1 at 1.85 and 3 at 1.86 Å) [GeN₄ tetrahedron, angles 105 to 114°]. N1 has 3 Ge at 1.85 Å. N2 has 3 Ge at 1.86 Å. The shortest Ge–Ge distance is 3.11 Å.", "Formation energy: −0.002 eV per atom, from Ge (space group Fd-3m) and N₂ molecules.", "Magnetism: no moments survive from a start with parallel spins.", "Band gap (PBE): 1.84 eV, direct, at Γ."]}, "run_times": {"this_calculation": ["VASP, PBE single point, 2 runs (14 atoms): 37 s (54 k-points, spin-polarised, light settings) and 53 s (160 k-points) on 16 vCPUs (AMD EPYC).", "The learned potential PET-OMat, finite-difference Hessian to precondition DFT's relaxation (14 atoms): 10 s on 4 vCPUs (AMD EPYC).", "VASP, PBE relaxation (14 atoms, 54 k-points, 4 steps): 80 s on 16 vCPUs (AMD EPYC).", "VASP, PBE single point with band energies (14 atoms, 72 k-points, bands at 70 k-points): 94 s on 16 vCPUs (AMD EPYC).", "Together these used 71 vCPU-minutes."]}}